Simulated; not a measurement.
{"title": "Electromigration: the electrons' wind on W as it jumps into a vacancy of W5Si3", "method": "Plane-wave PAW DFT, at 570 eV with a Fermi–Dirac smearing of 0.1 eV and no spin–orbit coupling, in a cell of 128 sites at the cold lattice. r²SCAN relaxed this named jump's ends, from shaken starts, and its path, by a nudged elastic band of five images that also tried three routes to the side, and searched its start and top for lower electronic states. Other routes through the crystal weren't searched here. On a spline through that band, and with no further relaxation, 13 images gave self-consistent Hamiltonians on 4×4×4 k-points, which the program projected on s, p and d orbitals on 2×2×2. The highest energy is that of a parabola through the top three. The wind is from our own script, and not from that program. It sets each Hamiltonian into the infinite crystal, solves for the scattered waves at the Fermi level (broadened by 0.06 eV) to all orders, fills them as a current would with one relaxation time for all, and sums their work on the atom and its yielding neighbours. Between images it interpolates the Hamiltonians by a cubic, and takes more points of that wherever the force peaks. PBEsol, RPBE and LAK take the same path, scaled to each one's own volume of the crystal, and start from the same spin state. This is a jump in the bulk, whereas atoms in a thin line mostly move along its boundaries and faces. LAK's energies aren't given.", "our tests": "From cells of 64 sites to ones of 108 or 125, r²SCAN's K changed by 1 to 11% for the own atoms of Al, Cu and Mo, by 9 µΩ·cm (over half of a value near zero) for Rh's, and by 40% for Ni in NiAl. From about 100 sites to twice as many, it changed by 7% for that jump and by 4% for one of Al in CuAl2. Twice as many images changed it by 2% or less for Mn in Cu and Nb in Al3Nb, by 3 and 12 µΩ·cm (17% and nearly all, of values near zero) for Ir in IrAl and Rh in RhSi, and by 6 to 48% for Co in Cu, Rh, Ir, W and Co2Si, whose electronic state seems to switch on the way. A band of 11 images changed it by at most 5% in five crooked jumps, and twice the broadening raised Mo's by 11%. On unrelaxed jumps in PBEsol, a rough second route through the program's own linear response gave the force at the top within about 15% in Cu and Al and 35% in Mo. The single relaxation time is untested, and matters most where electrons and holes nearly cancel.", "lab check": "This method missed its lab check. Against 14 firmly measured effective charges times resistivities, nearly all in noble or simple metals, the main method had the wrong sign in 1 (sodium, whose cold cell distorted), and erred by a factor of 1.7 on average, with a wrong sign counted as tenfold. Against 14 less certain ones it had the wrong sign in 4, and the factor was 3.3. In transition metals its sign was wrong in 3 of 4. Most measurements include the direct force, and laboratories differ severalfold. We found none for Ru, Mo, Rh, Ir, W or a compound.", "host": {"formula": "W5Si3", "structure": "W5Si3 type", "space group": "I4/mcm (140)", "a, b and c in r²SCAN, Å": [9.617, 9.617, 4.944]}, "jump": {"sites": "from the W site 16k to the W site 4b", "length, Å": 3.02, "in units of a, b and c": [0.08, 0.28, -0.25], "its path, in r²SCAN": "With its copies this jump leads only along chains. By itself it then carries matter only that way, so K along the jump needn't be that of the drift. The path bends 0.6 Å off the straight line."}, "result": {"about": "K is the current's work over the whole jump, divided by the jump's length, the charge e and the current density. It's negative where the atom is pushed along the electrons' flow, towards the anode, and K over the metal's resistivity is the wind's part of this jump's effective charge Z*. The field's direct force isn't in it. An element's measured Z* combines all the jumps that carry it through the crystal, and a solute's also has the flow of vacancies around it.", "the wind's coefficient K, in µΩ·cm, for a current along the jump": {"r²SCAN": -98, "PBEsol": -104, "RPBE": -104, "LAK": -112}, "K with the Fermi level 0.05 eV lower and higher, in r²SCAN": [-59, -131], "direction": "As calculated, with the current along the jump, the wind pushes it along the electrons' flow in each method, and their range is 13% of their mean. K's real sign may be the opposite, since this method often had the wrong sign against the few, uncertain measurements in transition metals.", "K for other currents, over the jump's length in their direction, in r²SCAN": {"along c": 6, "across c": -118}, "the size of its mean force at 10 MA/cm², in r²SCAN, eV/µm": 0.098, "the highest energy over the start, with no current, eV": {"r²SCAN": 3.95, "PBEsol": 3.87, "RPBE": 3.63}, "rates": {"about": "The common logarithm of (kT/h) exp(−E/kT), per second, for this jump once the vacancy is there, with the highest energy as E. The prefactor is assumed, so it may be a power of ten or two off. In our tests, larger cells changed such barriers by up to 7%, or by up to about 2.5 powers of ten at 105 °C.", "105 °C": {"r²SCAN": -39.7, "PBEsol": -38.7, "RPBE": -35.5}, "400 °C": {"r²SCAN": -16.4, "PBEsol": -15.8, "RPBE": -14.0}}, "the highest energy over the end, for the jump back, eV": {"r²SCAN": 3.19, "PBEsol": 3.07, "RPBE": 2.84}}, "along the path, in r²SCAN": {"the atom's progress along the jump at each image, Å": [0.0, 0.14, 0.32, 0.55, 0.84, 1.16, 1.49, 1.82, 2.12, 2.41, 2.68, 2.87, 3.01], "energy at each image, eV": [0.0, 0.29, 1.01, 2.11, 3.16, 3.6, 3.83, 3.95, 3.66, 2.69, 1.62, 0.99, 0.76], "K in each stretch between images, µΩ·cm": [-170, -193, -215, -155, 40, -98, -209, -184, -69, -55, 56, 195], "its nearest atoms in r²SCAN, Å": {"at the start": ["1 Si at 2.52", "1 Si at 2.55", "1 Si at 2.58", "1 Si at 2.60", "1 Si at 2.64", "1 W at 2.76", "1 Si at 2.77", "1 W at 2.84", "1 W at 2.89", "1 W at 2.93"], "at the top": ["1 Si at 2.37", "1 W at 2.50", "1 W at 2.55", "1 Si at 2.57", "1 W at 2.66", "1 W at 2.78"]}, "the whole defect's resistivity, µΩ·cm per at.%": {"by our script, with Ziman's formula, along the jump": {"at the start": 53.4, "at the middle image": 94.7}}}, "series": ["The electrons' wind on the host atoms in conductors for wiring"], "structures, in r²SCAN": {"crystal": {"primitive vectors, Å": [[0.0, 0.0, -4.9441], [4.8084, -4.8084, -2.472], [-4.8084, -4.8084, 2.472]], "atoms, Å": ["Si 0 0 -3.7081", "Si 0 0 -1.236", "Si -1.6153 -6.4236 -2.472", "Si 1.6153 -6.4236 -4.9441", "Si -1.6153 -3.1931 0", "Si 1.6153 -3.1931 -2.472", "W -0.7242 -7.4662 0", "W 0.7242 -2.1505 -4.9441", "W 0 -4.8084 -1.236", "W 0 -4.8084 -3.7081", "W -2.6578 -4.0842 -2.472", "W 2.6578 -5.5325 -2.472", "W -0.7242 -2.1505 -2.472", "W -2.6578 -5.5325 0", "W 2.6578 -4.0842 -4.9441", "W 0.7242 -7.4662 -2.472"], "supercell, in primitive vectors": [[1, -2, 0], [1, 0, 2], [-2, 1, 1]]}, "the jump's two sites, Å": [[-0.7242, -7.4662, 0.0], [0.0, -4.8084, -1.236]], "the atom and its nearest at the start, from its first site": ["W 0.022 0 0.023", "Si 2.266 1.115 -0.252", "Si -2.47 -0.536 -0.007", "Si 0.731 -2.158 1.239", "Si 0.724 -2.163 -1.237", "Si -0.817 1.116 -2.222", "W -1.932 1.956 0.024", "Si -0.879 1.054 2.426", "W 1.47 0 2.471", "W 1.426 0 -2.498", "W 0.724 2.658 1.052", "W 2.867 -1.394 -0.009", "W -1.426 -1.424 2.47", "W -1.419 -1.393 -2.467", "W -1.424 -2.876 -0.002", "W -3.356 0.508 2.471", "W -3.326 0.515 -2.466", "Si -0.817 4.2 -0.252", "Si 0.727 -2.151 3.707", "Si 0.718 -2.159 -3.713", "W 0.724 2.658 -3.526"], "the atom and its nearest at the top, from its first site": ["W -0.009 1.58 -1.055", "Si -1.015 0.892 -3.086", "W -2.137 1.992 0.181", "W 0.769 2.73 1.087", "Si 2.277 1.003 -0.034", "W 1.497 -0.04 -2.525", "W 0.744 2.676 -3.499", "Si -0.805 4.199 -0.237", "W -1.903 3.295 -2.442", "Si -2.309 -0.495 -0.043", "Si -0.851 1.066 2.375", "W -1.413 -1.477 -2.498", "W 3.368 1.943 -2.451", "Si 2.274 4.216 -2.223", "Si 0.695 -2.059 -1.206", "W -3.385 0.512 -2.471", "W 3.407 3.38 0.012", "W 0.033 5.344 -2.481", "W 1.467 5.35 0.014", "W 1.463 -0.001 2.533", "Si -4.112 2.658 -1.228"]}, "run_times": ["r²SCAN relaxation of the perfect crystal (16 atoms): 97 s on 8 vCPUs (Intel Xeon).", "r²SCAN relaxations and nudged elastic band in the DFT code (127 atoms): 5,912 s on 16 vCPUs (AMD EPYC 9R45).", "r²SCAN single points along a jump, with their models in local orbitals, in the DFT code (127 atoms): 5,778 s on 32 vCPUs (AMD EPYC).", "PBEsol stresses of the perfect crystal, for its volume, in the DFT code (16 atoms): 224 s on 8 vCPUs (Intel Xeon).", "PBEsol single points along a jump, with their models in local orbitals, in the DFT code (127 atoms): 13,684 s on 32 vCPUs (Intel Xeon).", "RPBE stresses of the perfect crystal, for its volume, in the DFT code (16 atoms): 224 s on 8 vCPUs (Intel Xeon).", "RPBE single points along a jump, with their models in local orbitals, in the DFT code (127 atoms): 5,833 s on 32 vCPUs (AMD EPYC).", "LAK stresses of the perfect crystal, for its volume, in the DFT code (16 atoms): 201 s on 8 vCPUs (AMD EPYC).", "LAK single points along a jump, with their models in local orbitals, in the DFT code (127 atoms): 5,556 s on 32 vCPUs (AMD EPYC).", "r²SCAN residual resistivity in the DFT code (127 atoms): 576 s on 16 vCPUs (AMD EPYC)."]}